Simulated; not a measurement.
{"formula": "CaMo2O4", "space_group": "Pmmn", "property": "infrared spectrum", "method": {"name": "r²SCAN+U (U = 2.7 eV on Mo), from the harmonic vibrations at Γ and the Born charges, with those charges from Berry phases, and with the electronic permittivity in HSE06", "program": "dft", "known_error": "In our tests of r²SCAN on 200 measured infrared and Raman lines of 41 crystals, half of the frequencies were within 1.6% and nine in ten within 7%, soft ones worst, but no intensity was compared with a measurement; none of those tests was on a magnet."}, "notes": ["In our tests HSE06's electronic permittivity was 5% below the measured one in MnO, and 7 to 25% below PBEsol+U's in four oxides.", "By symmetry, the optical modes are 11Ag + 6B1g + 8B2g + 11B3g, seen in Raman spectra alone; 13B1u + 13B2u + 10B3u, seen in infrared spectra alone; and 9Au, seen in neither.", "Only a few kinds of bond are examined in naming a mode's motion, so it may also stretch others.", "The magnetic order has less symmetry than the atoms, and the modes are averaged over its domains, so any splitting that it causes is left out.", "The lines are at their harmonic, transverse frequencies. Stability away from Γ wasn't calculated. Intensities are areas, averaged over directions and for a mole of the formula as it's written. A relative one has the largest as 100, and is null where symmetry forbids the line. Brackets give the direction of the field that is absorbed. Only the main shares of the kinetic energy are given.", "The remaining notes are on the crystal's structure and ground state.", "The gap in r²SCAN+U may be too narrow, but a U on Mo or W can also open a gap in a crystal that is really a metal.", "r²SCAN+U can choose the wrong magnetic order, or give one to a crystal that really has none."], "caution": "Some of these results are doubtful; see the notes after them.", "values": {"infrared_active_lines": 36, "strongest_line_cm-1": 437, "its_intensity_km_per_mol": 1105, "total_intensity_km_per_mol": 4518, "highest_polar_longitudinal_frequency_cm-1": 625, "lines": [{"frequency_cm-1": 43, "symmetry": "Au", "relative_intensity": null, "raman_active": false, "kinetic_energy": "Mo 77%, O 23%"}, {"frequency_cm-1": 59, "symmetry": "B2u (∥ b)", "relative_intensity": 0, "raman_active": false, "kinetic_energy": "Mo 78%, O 22%"}, {"frequency_cm-1": 129, "symmetry": "B2g", "relative_intensity": null, "raman_active": true, "kinetic_energy": "Ca 96%"}, {"frequency_cm-1": 132, "symmetry": "B1u (∥ c)", "relative_intensity": 0, "raman_active": false, "kinetic_energy": "Mo 75%, O 17%"}, {"frequency_cm-1": 134, "symmetry": "B3u (∥ a)", "relative_intensity": 3, "raman_active": false, "kinetic_energy": "Ca 63%, Mo 32%"}, {"frequency_cm-1": 149, "symmetry": "B1u (∥ c)", "relative_intensity": 2, "raman_active": false, "kinetic_energy": "Ca 51%, Mo 38%"}, {"frequency_cm-1": 152, "symmetry": "Ag", "relative_intensity": null, "raman_active": true, "kinetic_energy": "Ca 72%, Mo 20%"}, {"frequency_cm-1": 153, "symmetry": "B3u (∥ a)", "relative_intensity": 1, "raman_active": false, "kinetic_energy": "Mo 46%, Ca 45%"}, {"frequency_cm-1": 154, "symmetry": "B2u (∥ b)", "relative_intensity": 0, "raman_active": false, "kinetic_energy": "Mo 66%, O 22%"}, {"frequency_cm-1": 154, "symmetry": "B3g", "relative_intensity": null, "raman_active": true, "kinetic_energy": "Mo 67%, Ca 18%"}, {"frequency_cm-1": 159, "symmetry": "Au", "relative_intensity": null, "raman_active": false, "kinetic_energy": "Mo 82%, O 18%"}, {"frequency_cm-1": 176, "symmetry": "Ag", "relative_intensity": null, "raman_active": true, "kinetic_energy": "Ca 49%, Mo 39%"}, {"frequency_cm-1": 177, "symmetry": "B1u (∥ c)", "relative_intensity": 0, "raman_active": false, "kinetic_energy": "Mo 64%, Ca 27%"}, {"frequency_cm-1": 179, "symmetry": "B2g", "relative_intensity": null, "raman_active": true, "kinetic_energy": "Mo 60%, Ca 31%"}, {"frequency_cm-1": 182, "symmetry": "B3u (∥ a)", "relative_intensity": 0, "raman_active": false, "kinetic_energy": "Mo 78%"}, {"frequency_cm-1": 183, "symmetry": "B1g", "relative_intensity": null, "raman_active": true, "kinetic_energy": "Mo 79%, O 21%"}, {"frequency_cm-1": 185, "symmetry": "B2u (∥ b)", "relative_intensity": 0, "raman_active": false, "kinetic_energy": "Mo 90%"}, {"frequency_cm-1": 187, "symmetry": "Au", "relative_intensity": null, "raman_active": false, "kinetic_energy": "Mo 85%, O 15%"}, {"frequency_cm-1": 201, "symmetry": "Au", "relative_intensity": null, "raman_active": false, "kinetic_energy": "Mo 88%"}, {"frequency_cm-1": 201, "symmetry": "B3u (∥ a)", "relative_intensity": 0, "raman_active": false, "kinetic_energy": "Mo 89%"}, {"frequency_cm-1": 201, "symmetry": "Ag", "relative_intensity": null, "raman_active": true, "kinetic_energy": "Mo 74%, Ca 21%"}, {"frequency_cm-1": 202, "symmetry": "B1u (∥ c)", "relative_intensity": 0, "raman_active": false, "kinetic_energy": "Mo 62%, Ca 30%"}, {"frequency_cm-1": 204, "symmetry": "B3g", "relative_intensity": null, "raman_active": true, "kinetic_energy": "Mo 89%"}, {"frequency_cm-1": 214, "symmetry": "B1u (∥ c)", "relative_intensity": 0, "raman_active": false, "kinetic_energy": "Ca 55%, Mo 40%"}, {"frequency_cm-1": 214, "symmetry": "B2g", "relative_intensity": null, "raman_active": true, "kinetic_energy": "Ca 71%, Mo 20%"}, {"frequency_cm-1": 225, "symmetry": "B3u (∥ a)", "relative_intensity": 0, "raman_active": false, "kinetic_energy": "Ca 66%, Mo 27%"}, {"frequency_cm-1": 231, "symmetry": "Ag", "relative_intensity": null, "raman_active": true, "kinetic_energy": "Ca 53%, Mo 43%"}, {"frequency_cm-1": 245, "symmetry": "B2u (∥ b)", "relative_intensity": 3, "raman_active": false, "kinetic_energy": "Ca 55%, Mo 36%"}, {"frequency_cm-1": 269, "symmetry": "B3g", "relative_intensity": null, "raman_active": true, "kinetic_energy": "Ca 81%"}, {"frequency_cm-1": 275, "symmetry": "B2u (∥ b)", "relative_intensity": 9, "raman_active": false, "kinetic_energy": "Mo 52%, Ca 34%"}, {"frequency_cm-1": 276, "symmetry": "B1u (∥ c)", "relative_intensity": 0, "raman_active": false, "kinetic_energy": "Mo 75%"}, {"frequency_cm-1": 302, "symmetry": "B2u (∥ b)", "relative_intensity": 33, "raman_active": false, "kinetic_energy": "Ca 80%"}, {"frequency_cm-1": 313, "symmetry": "B3g", "relative_intensity": null, "raman_active": true, "kinetic_energy": "Ca 80%, O 16%"}, {"frequency_cm-1": 368, "symmetry": "Au", "relative_intensity": null, "raman_active": false, "kinetic_energy": "O 81%, Mo 19%", "motion": "stretches Mo–O"}, {"frequency_cm-1": 377, "symmetry": "B3u (∥ a)", "relative_intensity": 2, "raman_active": false, "kinetic_energy": "O 85%", "motion": "stretches Mo–O"}, {"frequency_cm-1": 394, "symmetry": "B3g", "relative_intensity": null, "raman_active": true, "kinetic_energy": "O 91%", "motion": "stretches Mo–O"}, {"frequency_cm-1": 398, "symmetry": "Ag", "relative_intensity": null, "raman_active": true, "kinetic_energy": "O 90%", "motion": "stretches Mo–O"}, {"frequency_cm-1": 399, "symmetry": "B1g", "relative_intensity": null, "raman_active": true, "kinetic_energy": "O 86%", "motion": "stretches Mo–O"}, {"frequency_cm-1": 405, "symmetry": "B2u (∥ b)", "relative_intensity": 0, "raman_active": false, "kinetic_energy": "O 90%", "motion": "stretches Mo–O"}, {"frequency_cm-1": 405, "symmetry": "B3g", "relative_intensity": null, "raman_active": true, "kinetic_energy": "O 93%", "motion": "stretches Mo–O"}, {"frequency_cm-1": 406, "symmetry": "Au", "relative_intensity": null, "raman_active": false, "kinetic_energy": "O 88%", "motion": "stretches Mo–O"}, {"frequency_cm-1": 416, "symmetry": "B3u (∥ a)", "relative_intensity": 24, "raman_active": false, "kinetic_energy": "O 86%", "motion": "stretches Mo–O"}, {"frequency_cm-1": 418, "symmetry": "B2g", "relative_intensity": null, "raman_active": true, "kinetic_energy": "O 94%", "motion": "stretches Mo–O"}, {"frequency_cm-1": 418, "symmetry": "B1u (∥ c)", "relative_intensity": 43, "raman_active": false, "kinetic_energy": "O 91%", "motion": "stretches Mo–O"}, {"frequency_cm-1": 421, "symmetry": "Au", "relative_intensity": null, "raman_active": false, "kinetic_energy": "O 89%", "motion": "stretches Mo–O"}, {"frequency_cm-1": 424, "symmetry": "B3u (∥ a)", "relative_intensity": 6, "raman_active": false, "kinetic_energy": "O 89%", "motion": "stretches Mo–O"}, {"frequency_cm-1": 426, "symmetry": "Ag", "relative_intensity": null, "raman_active": true, "kinetic_energy": "O 97%", "motion": "stretches Mo–O"}, {"frequency_cm-1": 427, "symmetry": "B3g", "relative_intensity": null, "raman_active": true, "kinetic_energy": "O 97%", "motion": "stretches Mo–O"}, {"frequency_cm-1": 428, "symmetry": "B1g", "relative_intensity": null, "raman_active": true, "kinetic_energy": "O 95%", "motion": "stretches Mo–O"}, {"frequency_cm-1": 431, "symmetry": "Au", "relative_intensity": null, "raman_active": false, "kinetic_energy": "O 86%", "motion": "stretches Mo–O"}, {"frequency_cm-1": 431, "symmetry": "B2u (∥ b)", "relative_intensity": 2, "raman_active": false, "kinetic_energy": "O 75%, Mo 25%", "motion": "stretches Mo–O"}, {"frequency_cm-1": 434, "symmetry": "B2g", "relative_intensity": null, "raman_active": true, "kinetic_energy": "O 95%", "motion": "stretches Mo–O"}, {"frequency_cm-1": 435, "symmetry": "B1g", "relative_intensity": null, "raman_active": true, "kinetic_energy": "O 100%", "motion": "stretches Mo–O"}, {"frequency_cm-1": 437, "symmetry": "B3u (∥ a)", "relative_intensity": 100, "raman_active": false, "kinetic_energy": "O 78%, Mo 22%", "motion": "stretches Mo–O"}, {"frequency_cm-1": 439, "symmetry": "Au", "relative_intensity": null, "raman_active": false, "kinetic_energy": "O 87%", "motion": "stretches Mo–O"}, {"frequency_cm-1": 439, "symmetry": "B2g", "relative_intensity": null, "raman_active": true, "kinetic_energy": "O 98%", "motion": "stretches Mo–O"}, {"frequency_cm-1": 442, "symmetry": "Ag", "relative_intensity": null, "raman_active": true, "kinetic_energy": "O 98%", "motion": "stretches Mo–O"}, {"frequency_cm-1": 446, "symmetry": "B2u (∥ b)", "relative_intensity": 5, "raman_active": false, "kinetic_energy": "O 85%", "motion": "stretches Mo–O"}, {"frequency_cm-1": 446, "symmetry": "B1u (∥ c)", "relative_intensity": 81, "raman_active": false, "kinetic_energy": "O 79%, Mo 20%", "motion": "stretches Mo–O"}, {"frequency_cm-1": 452, "symmetry": "B3g", "relative_intensity": null, "raman_active": true, "kinetic_energy": "O 95%", "motion": "stretches Mo–O"}, {"frequency_cm-1": 454, "symmetry": "B1g", "relative_intensity": null, "raman_active": true, "kinetic_energy": "O 99%", "motion": "stretches Mo–O"}, {"frequency_cm-1": 459, "symmetry": "B1u (∥ c)", "relative_intensity": 17, "raman_active": false, "kinetic_energy": "O 91%", "motion": "stretches Mo–O"}, {"frequency_cm-1": 459, "symmetry": "B3g", "relative_intensity": null, "raman_active": true, "kinetic_energy": "O 94%", "motion": "stretches Mo–O"}, {"frequency_cm-1": 460, "symmetry": "Ag", "relative_intensity": null, "raman_active": true, "kinetic_energy": "O 94%", "motion": "stretches Mo–O"}, {"frequency_cm-1": 460, "symmetry": "B3u (∥ a)", "relative_intensity": 12, "raman_active": false, "kinetic_energy": "O 96%", "motion": "stretches Mo–O"}, {"frequency_cm-1": 469, "symmetry": "B2g", "relative_intensity": null, "raman_active": true, "kinetic_energy": "O 96%", "motion": "stretches Mo–O"}, {"frequency_cm-1": 472, "symmetry": "B2u (∥ b)", "relative_intensity": 4, "raman_active": false, "kinetic_energy": "O 81%, Mo 17%", "motion": "stretches Mo–O"}, {"frequency_cm-1": 490, "symmetry": "Ag", "relative_intensity": null, "raman_active": true, "kinetic_energy": "O 94%", "motion": "stretches Mo–O"}, {"frequency_cm-1": 495, "symmetry": "B2u (∥ b)", "relative_intensity": 7, "raman_active": false, "kinetic_energy": "O 88%", "motion": "stretches Mo–O"}, {"frequency_cm-1": 495, "symmetry": "B1u (∥ c)", "relative_intensity": 4, "raman_active": false, "kinetic_energy": "O 83%, Mo 16%", "motion": "stretches Mo–O"}, {"frequency_cm-1": 514, "symmetry": "B2u (∥ b)", "relative_intensity": 25, "raman_active": false, "kinetic_energy": "O 79%, Mo 21%", "motion": "stretches Mo–O"}, {"frequency_cm-1": 526, "symmetry": "B1g", "relative_intensity": null, "raman_active": true, "kinetic_energy": "O 98%", "motion": "stretches Mo–O"}, {"frequency_cm-1": 527, "symmetry": "B1u (∥ c)", "relative_intensity": 12, "raman_active": false, "kinetic_energy": "O 95%", "motion": "stretches Mo–O"}, {"frequency_cm-1": 532, "symmetry": "B2g", "relative_intensity": null, "raman_active": true, "kinetic_energy": "O 97%", "motion": "stretches Mo–O"}, {"frequency_cm-1": 546, "symmetry": "B1u (∥ c)", "relative_intensity": 1, "raman_active": false, "kinetic_energy": "O 92%", "motion": "stretches Mo–O"}, {"frequency_cm-1": 550, "symmetry": "Ag", "relative_intensity": null, "raman_active": true, "kinetic_energy": "O 99%", "motion": "stretches Mo–O"}, {"frequency_cm-1": 550, "symmetry": "B3g", "relative_intensity": null, "raman_active": true, "kinetic_energy": "O 99%", "motion": "stretches Mo–O"}, {"frequency_cm-1": 552, "symmetry": "B2u (∥ b)", "relative_intensity": 12, "raman_active": false, "kinetic_energy": "O 96%", "motion": "stretches Mo–O"}, {"frequency_cm-1": 563, "symmetry": "Ag", "relative_intensity": null, "raman_active": true, "kinetic_energy": "O 100%", "motion": "stretches Mo–O"}, {"frequency_cm-1": 575, "symmetry": "B3g", "relative_intensity": null, "raman_active": true, "kinetic_energy": "O 85%, Ca 15%"}, {"frequency_cm-1": 611, "symmetry": "B1u (∥ c)", "relative_intensity": 0, "raman_active": false, "kinetic_energy": "O 84%, Mo 16%", "motion": "stretches Mo–O"}]}, "structure": {"origin_choice": 2, "cell": {"a": 6.117, "b": 11.341, "c": 5.422}, "sites": [["Ca", "2a", 0.25, 0.25, 0.1504], ["Ca", "2b", 0.25, 0.75, 0.4701], ["Mo", "4c", 0, 0, 0], ["Mo", "4e", 0.25, 0.0117, 0.5161], ["O", "4e", 0.25, 0.1083, 0.8502], ["O", "4e", 0.25, 0.593, 0.1949], ["O", "8g", 0.0035, 0.6078, 0.6686]], "relaxed_in": "r²SCAN+U (U = 2.7 eV on Mo)", "starting_structure": "a calculated one from the Materials Project"}, "ground_state": {"method": "r²SCAN+U", "program": "dft", "energy_above_hull_meV_per_atom": 60, "magnetic_order": "antiferromagnetic"}, "notes_on_the_results": {"notes": ["The second strongest line, at 446 cm⁻¹, is 81% as strong as the strongest, so a small error could make them change places.", "The Born charges, as means over directions and each element's atoms, are 2.66 for Ca, 2.90 for Mo and −2.12 for O. A line's dipole needn't follow from the mean Born charges, since their principal values run from 2.00 to 3.87 for Ca, from 1.44 to 3.89 for Mo and from −2.80 to −1.49 for O.", "The remaining notes are on the crystal's structure and ground state.", "The crystal lies 60 meV per atom above another structure of this formula, one from the Materials Project in space group Pnma.", "In its magnetic order, a distortion shifts atoms by up to 0.09 Å, which is averaged out in the structure that is given.", "A U works against bonds between atoms of Mo or W, and favours moments in their place. In this crystal, atoms of Mo or W have moments, and their polyhedra share edges or faces. Not all such neighbours really bond. But if these do, their moments, their couplings and the gap may be false, and a form with shorter bonds may be more stable. An oxide may also seem much more stable than it is: of 36 with such moments, the U lowered the energy above the hull in 28, and by over 100 meV per atom in 11."]}, "run_times": {"this_property": ["r²SCAN+U finite-difference Γ-point phonons with their ground state (28 atoms, 24 k-points, spin-polarised): 17 min on 16 vCPUs (AMD EPYC).", "r²SCAN+U single point with Berry-phase polarisation, 85 runs (28 atoms, 40 k-points, spin-polarised): 24 to 45 s each on 16 vCPUs, summing to 42 min.", "HSE06 single point (28 atoms, 8 k-points, spin-polarised): 7.0 min on 16 vCPUs (AMD EPYC).", "HSE06 DFPT permittivity and Born charges with their ground state (28 atoms, 8 k-points, further k-points of its own for the field's response, spin-polarised): 8.4 min on 32 vCPUs (AMD EPYC).", "Together these used 22 vCPU-hours."]}}